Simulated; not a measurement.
{"formula": "NdBiI6", "space_group": "C2", "property": "band gap", "method": {"name": "HSE06, without phonons or spin–orbit coupling, but for the values that name the coupling", "program": "Our DFT code (and our DFT code for the ground state's spin–orbit coupling)", "known_error": "In our tests on 56 compounds of Tl, Pb or Bi, HSE06 without spin–orbit coupling missed the measured gap by 0.5 eV on average, and was usually too wide."}, "notes": ["HSE06's band edges were sought on its k-mesh, at points where the ground state's bands lie at or near their edges, and where its own levels pointed to a narrower gap. So a place that symmetry doesn't fix is usually taken from those bands, and is only rough.", "Real 4f levels can lie within the gap, and absorb light below it.", "In our tests on 16 gaps under 4 eV, HSE06 with the coupling was 0.2 eV narrower than measured on average, and it can be 1 eV narrower in an ionic crystal.", "Coordinates of k are in the reciprocal axes of the conventional cell.", "The remaining notes are on the crystal's structure and ground state.", "Nd is calculated as trivalent, with its 4f electrons held in the core, so their moment and levels are left out. Its PAW file is pslibrary's, regenerated with an added f projector that was set by agreement with VASP."], "structure": {"cell": {"a": 7.643, "b": 13.224, "c": 7.45, "beta": 109.84}, "sites": [["Nd", "2a", 0, 0, 0], ["Bi", "2a", 0, 0.3333, 0], ["I", "4c", 0.2465, 0.1682, 0.2588], ["I", "4c", 0.2454, 0.3337, 0.7459], ["I", "4c", 0.2505, 0.9977, 0.7449]], "relaxed_in": "r²SCAN+rVV10", "starting_structure": "a calculated one from the Open Quantum Materials Database"}, "values": {"band_gap_eV": 3.48, "gap_type": "indirect", "valence_top_at": "near k = (0.2, 0, 0.2)", "conduction_bottom_at": "zone-boundary point k = (0.5, 0.5, −0.5)", "least_direct_gap_eV": 3.66, "least_direct_gap_at": "zone-boundary point k = (0, 1, 0)", "band_gap_with_spin_orbit_eV": 2.5, "least_direct_gap_with_spin_orbit_eV": 2.64}, "ground_state": {"method": "r²SCAN+rVV10", "program": "Our DFT code, and our DFT code for spin–orbit coupling", "energy_above_hull_meV_per_atom": 26, "band_gap_eV": 3.03, "band_gap_with_spin_orbit_eV": 2.06, "magnetic_order_without_4f_moments": "none"}, "notes_on_the_results": {"notes": ["The gap with spin–orbit coupling is HSE06's, less the 0.98 eV that the coupling takes from the gap in r²SCAN+rVV10 on this structure. That is only an estimate. The least direct gap with it is estimated in the same way. HSE06 itself wasn't run with the coupling, which the build that ran it can't add with 4f electrons in the core.", "The remaining notes are on the crystal's structure and ground state.", "The earlier builds can't add it with PAW files that hold 4f electrons in the core. The two runs' gaps are 2.06 eV with the coupling and 3.04 eV without it, and the gap that is given adds that change to the ground state's own."]}, "run_times": {"this_property": ["Our DFT code, HSE06 single point with band energies (8 atoms, 20 k-points, bands at 7 k-points): 2.6 min on 16 vCPUs (Intel Xeon)."]}}